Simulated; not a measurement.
{"formula": "KGdBeSe3", "space_group": "Cmcm", "property": "Mössbauer parameters", "of": {"nucleus": "155Gd"}, "method": {"name": "r²SCAN+rVV10", "program": "dft", "known_error": "In our tests its isomer shifts missed 17 measured ones by 0.02 mm/s on average, of a range of 0.7."}, "notes": ["The parameters are for atoms at rest. Velocities are for the γ ray of 86.5 keV. The coupling is eQVzz, for the ground level's tabulated quadrupole moment Q of +1270 mb (Stone, IAEA, INDC(NDS)-0833, 2021).", "The isomer shift is against a source in SmPd₃, from the density at the nucleus by a straight line that is fitted to the measured shifts of 17 sites. Thirteen of those sites are in closely related silicides, and none is in an oxide. In our tests on three metals, Vzz was 0.4 to 1.6 times the measured one.", "Spin–orbit coupling is left out, which can move the gradients at and beside Gd. In our tests it moved some heavy elements' by next to nothing, and Bi's in Bi₂Se₃ by over half.", "The gradients are those of the magnetic state, whose order, uneven filling of the orbitals or slight distortion can give a site a gradient or an asymmetry that the structure's symmetry forbids.", "The remaining notes are on the crystal's structure and ground state.", "The gap in r²SCAN+rVV10 is typically 20 to 30% too narrow, by our tests.", "r²SCAN+rVV10 can choose the wrong magnetic order, or give one to a crystal that really has none."], "values": {"sites": {"Gd": {"isomer_shift_mm_per_s": 0.5, "quadrupole_coupling_mm_per_s": 3.69, "Vzz_1e21_V_per_m2": 8.39, "asymmetry": 0.27, "Vzz_axis": "at 27° to its shortest bond (to Se)"}}}, "structure": {"cell": {"a": 4.033, "b": 14.273, "c": 10.896}, "sites": [["K", "4c", 0, 0.2587, 0.25], ["Gd", "4a", 0, 0, 0], ["Be", "4c", 0, 0.542, 0.25], ["Se", "4c", 0, 0.9426, 0.25], ["Se", "8f", 0, 0.3723, 0.5799]], "relaxed_in": "r²SCAN+rVV10", "starting_structure": "a calculated one from the Open Quantum Materials Database"}, "ground_state": {"method": "r²SCAN+rVV10", "program": "dft", "energy_above_hull_meV_per_atom": 62, "magnetic_order": "antiferromagnetic"}, "notes_on_the_results": {"notes": ["No hyperfine field is given, since in our tests at Eu and Gd its contact part was 3 to 8 times the whole measured field."]}, "run_times": {"this_property": ["r²SCAN+rVV10 single point with electric field gradients (24 atoms, 72 k-points, spin-polarised): 1.9 min on 16 vCPUs (Intel Xeon)."]}}